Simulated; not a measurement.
{"formula": "VOF3", "space_group": "P2_1/c", "property": "electric field gradients and quadrupole couplings", "method": {"name": "r²SCAN+rVV10", "program": "dft", "known_error": "In our tests on 74 crystals, 83 quadrupole couplings of various elements lay typically 10% from the measured ones, and within 25% four times in five, though small ones can be far off."}, "notes": ["The gradients are for atoms at rest. Vzz is the tensor's principal value of largest size. A coupling is the size of eQVzz/h, for the isotope's tabulated quadrupole moment Q (Stone, IAEA, INDC(NDS)-0833, 2021). A site's number counts its element's sites in the structure's order.", "The remaining notes are on the crystal's structure and ground state.", "A crystal with this formula and space group has been made, but this one began from another, predicted structure, and needn't have the same arrangement of atoms.", "In our tests on thirteen oxides of pentavalent V, the gap in r²SCAN was from 13% narrower than the measured one to 30% wider, and more often wider."], "caution": "Some of these results are doubtful; see the notes after them.", "structure": {"cell": {"a": 4.714, "b": 12.022, "c": 4.706, "beta": 72.78}, "sites": [["V", "4e", -0.0199, 0.1567, 0.2787], ["O", "4e", 0.24, 0.5709, 0.0297], ["F", "4e", 0.2235, 0.7068, 0.4818], ["F", "4e", 0.2175, 0.1927, 0.5009], ["F", "4e", 0.2331, 0.0768, 0.0224]], "relaxed_in": "r²SCAN+rVV10", "starting_structure": "a calculated one from the Materials Project"}, "values": {"sites": {"V": {"Vzz_1e21_V_per_m2": -4.92, "asymmetry": 0.66, "Vzz_axis": "at 14° to its shortest bond (to O)", "isotope": "51V", "quadrupole_coupling_size_MHz": 6.18, "highest_NQR_line_MHz": 1.26}, "O": {"Vzz_1e21_V_per_m2": -2.42, "asymmetry": 0.37, "isotope": "17O", "quadrupole_coupling_size_MHz": 1.5, "highest_NQR_line_MHz": 0.437}, "F1": {"Vzz_1e21_V_per_m2": 8.51, "asymmetry": 0.52}, "F2": {"Vzz_1e21_V_per_m2": 8.21, "asymmetry": 0.78}, "F3": {"Vzz_1e21_V_per_m2": -7.39, "asymmetry": 0.84}}}, "ground_state": {"method": "r²SCAN+rVV10", "program": "dft", "energy_above_hull_meV_per_atom": 15, "magnetic_order": "none"}, "notes_on_the_results": {"notes": ["By Löwdin's projections, V's d orbitals hold 3.10 electrons, and dxy + dx²−y² − (dxz + dyz)/2 − dz² is −0.48, with z along the axis of Vzz. These counts move charge from anions to cations, so they compare only between sites with like neighbours, and to about 0.03 electron. A positive imbalance makes Vzz more positive, but uneven p orbitals, which aren't counted, often outweigh it.", "Where the asymmetry is near 1, Vzz's sign and axis say little.", "The remaining notes are on the crystal's structure and ground state.", "The crystal's relaxation moved far from the starting structure.", "The crystal lies 15 meV per atom above another structure of this formula, one from our own calculations in space group P2_1/c too but with its atoms arranged differently."]}, "run_times": {"this_property": ["r²SCAN+rVV10 single point with electric field gradients (20 atoms, 189 k-points): 14 s on 16 vCPUs (Intel Xeon).", "r²SCAN+rVV10 single point (20 atoms, 189 k-points): 19 s on 16 vCPUs (Intel Xeon).", "Together these used 8.8 vCPU-minutes."]}}